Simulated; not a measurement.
{"formula": "Ba4Ag3Sn", "space_group": "Pmm2", "property": "Bader charges", "method": {"name": "r²SCAN, with Bader's analysis of the density", "program": "our DFT code", "known_error": "In our tests on over 100 crystals, our DFT code's and VASP's mean charges of an element differed by 0.01 e in the median, and by about 0.3 e at most, in perchlorates, where our DFT code's match a calculation with all the electrons."}, "notes": ["Sites are numbered by element in the order of the structure's list, and are given only where an element's atoms differ by 0.05 e or more.", "A Bader charge is not an oxidation state: in a salt it's usually smaller, and in an alloy it also counts how the atoms share the space.", "Our own script averages the atoms' charges, and gives any maximum of the density on a bond between two like atoms of a non-metal or metalloid to those atoms.", "Electrons between the atoms, as in an electride, count as an atom's unless the density has a maximum there.", "The values leave out spin–orbit coupling."], "structure": {"cell": {"a": 4.938, "b": 4.976, "c": 12.199}, "sites": [["Ba", "1a", 0, 0, 0], ["Ba", "1b", 0, 0.5, 0.2786], ["Ba", "1c", 0.5, 0, 0.4995], ["Ba", "1d", 0.5, 0.5, 0.7783], ["Ag", "1a", 0, 0, 0.6978], ["Ag", "1b", 0, 0.5, 0.5764], ["Ag", "1c", 0.5, 0, 0.2005], ["Sn", "1d", 0.5, 0.5, 0.0727]], "relaxed_in": "r²SCAN", "starting_structure": "a calculated one from the Alexandria database"}, "values": {"mean_charges_e": {"Ba": 1.13, "Ag": -1.05, "Sn": -1.34}, "charges_of_unlike_sites_e": {"Ba1": 1.17, "Ba2": 1.11, "Ba3": 1.1, "Ba4": 1.13}, "mean_basin_volumes_Å3": {"Ba": 34.1, "Ag": 39.2, "Sn": 45.8}}, "ground_state": {"method": "r²SCAN", "program": "our DFT code", "energy_above_hull_meV_per_atom": 76, "magnetic_order": "none"}, "run_times": {"this_property": ["Our DFT code, r²SCAN single point with Bader charges (8 atoms, 294 k-points): 56 s on 4 vCPUs (AMD EPYC)."]}}